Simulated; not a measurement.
{"formula": "CePt2B", "space_group": "P6_222", "property": "surface energy and work function", "of": {"face": "(0 0 0 1)", "terminations": ["B, with CePt2 at 1.33 Å beneath it as cut", "CePt2, with B at 1.33 Å beneath it as cut"]}, "method": {"name": "r²SCAN on a slab", "program": "dft", "known_error": "In our r²SCAN tests on four faces of Fe and Ni, work functions were 0.25 to 1.0 eV too low, and Fe's mean surface energy matched measurement; other magnets' are untested."}, "notes": ["The slab was started in the crystal's magnetic order, and no other was tried at the face.", "Its f electrons can settle in other orbitals than the crystal's, which isn't checked directly. In our tests that moved a metal's surface energy by about 0.1 J/m², and made an oxide's far too high.", "The surface stress is rough: in our test on one face of a metal, it went from 0.8 to 1.9 N/m with the mesh and the thickness.", "The moments are sizes, for each element's outermost atoms, however deep those lie. Each is within a sphere whose radius is about 0.4 of its atom's shortest bond, so a change in that bond at the face changes the value by that alone.", "The cut breaks 15.4 Ce–Pt (3.13 Å), 7.7 Ce–B (3.05 Å), 7.7 Ce–Ce (3.82 Å) and 7.7 Pt–B (2.12 Å) bonds per nm², for the two new faces together.", "The slab's two sides differ, so its energy and stress are their means, and any pair of numbers is in the order of the terminations.", "The slab is bare and stoichiometric. A learned potential (PET-OMat) chose its cut and starting positions, from which r²SCAN relaxed it, with its middle held. A reconstruction may have been missed, and no other thickness was tried.", "The values leave out spin–orbit coupling.", "The remaining notes are on the crystal's structure and ground state.", "r²SCAN leaves the 4f electron of trivalent Ce at the Fermi level, which can make an insulator a metal. A partly filled 4f shell has several states in r²SCAN, and a calculation can end in one that is up to 0.1 eV per atom above the lowest.", "r²SCAN can give a metal moments that are too large, or that the real one lacks, and can choose the wrong order."], "caution": "Some of these results are doubtful; see the notes after them.", "values": {"mean_surface_energy_J_per_m2": 1.54, "work_function_eV": [4.0, 3.3], "mean_tensile_surface_stress_averaged_over_directions_N_per_m": 0.7, "outer_atoms_move_out_from_slab_middle_A": [{"B": -0.55}, {"Ce": 0.1, "Pt": -0.18}], "moment_within_spheres_of_topmost_atoms_μB": [{"Ce": 0.96}, {"Ce": 1.01}], "their_moment_within_spheres_in_the_crystal_μB": [{"Ce": 0.92}, {"Ce": 0.92}]}, "structure": {"cell": {"a": 5.481, "c": 7.972}, "sites": [["Ce", "3c", 0.5, 0, 0], ["Pt", "6i", 0.1533, 0.3066, 0], ["B", "3d", 0.5, 0, 0.5]], "relaxed_in": "r²SCAN", "starting_structure": "a measured one from the Crystallography Open Database", "slab": {"atoms": 24, "thickness_A": 15.9, "surface_cell": {"a": 5.48, "b": 5.48, "gamma": 120.0}}}, "ground_state": {"method": "r²SCAN", "program": "dft", "energy_above_hull_meV_per_atom": 0, "magnetic_order": "ferromagnetic", "kind_of_order_is_decided_in_this_method": false}, "notes_on_the_results": {"notes": ["Those differ slightly, which adds to the error of any difference between the runs, and can by itself fail a check.", "Another cut of this face gives 1.45 J/m².", "The remaining notes are on the crystal's structure and ground state.", "The magnetic order is undecided, since the lowest states are too close to rank with confidence.", "The magnetic order is in doubt, since the runs that ranked the orders may have filled the orbitals differently.", "Spin–orbit coupling takes the ground state's density of states at the Fermi level from 0.36 to 0.04 per eV per atom."]}, "run_times": {"this_property": ["The learned potential PET-OMat, first guess at the structure, which DFT may not use (12 atoms): 8 s on 4 vCPUs (Intel Xeon).", "The learned potential PET-OMat, screening and relaxations of candidate slabs, 4 runs (at most 96 atoms): from 57 s (1 face) to 4.3 min (13 faces) on 16 vCPUs, summing to 9.1 min.", "r²SCAN relaxation in a fixed cell, 2 runs (36 atoms, spin-polarised, cell with vacuum): 5.5 min (28 k-points, 8 steps) and 6.5 min (35 k-points, 5 steps) on 16 vCPUs (AMD EPYC).", "r²SCAN single point, 3 runs (spin-polarised): from 11 s (12 atoms, 960 k-points) to 18 s (36 atoms, 60 k-points, cell with vacuum) on one H100 GPU, summing to 41 s.", "r²SCAN single point, 2 runs (spin-polarised): 36 s (12 atoms, 900 k-points) and 5.5 min (36 atoms, 70 k-points, cell with vacuum) on 16 vCPUs (AMD EPYC).", "r²SCAN single point (12 atoms, 980 k-points, spin-polarised): 10 min on 4 vCPUs (Intel Xeon 6975P-C).", "r²SCAN relaxation in a fixed cell, with its SCF unconverged, 5 runs (spin-polarised, cell with vacuum): from 29 min (36 atoms, 35 k-points) to 3.4 h (72 atoms, 20 k-points) on 16 vCPUs, summing to 8.8 h.", "r²SCAN relaxation in a fixed cell, with its SCF unconverged (72 atoms, 14 k-points, spin-polarised, cell with vacuum): 7.1 min on one H100 GPU.", "r²SCAN relaxation in a fixed cell, out of memory, 2 runs (72 atoms, spin-polarised, cell with vacuum): 2 s (20 k-points) and 3 s (14 k-points) on 32 vCPUs (AMD EPYC).", "r²SCAN relaxation in a fixed cell (24 atoms, 49 k-points, spin-polarised, cell with vacuum, 5 steps): 14 min on 16 vCPUs (AMD EPYC).", "r²SCAN relaxation in a fixed cell (48 atoms, 28 k-points, spin-polarised, cell with vacuum, 5 steps): 12 min on one H100 GPU.", "r²SCAN relaxation in a fixed cell (36 atoms, 35 k-points, spin-polarised, cell with vacuum, 5 steps): 2.8 h on 32 vCPUs (Intel Xeon).", "r²SCAN single point, with its SCF unconverged, 2 runs (spin-polarised, cell with vacuum): 23 min (24 atoms, 100 k-points) and 1.7 h (36 atoms, 70 k-points) on 16 vCPUs (AMD EPYC).", "r²SCAN single point, 2 runs (spin-polarised, cell with vacuum): 42 min (24 atoms, 100 k-points) and 2.3 h (36 atoms, 70 k-points) on 32 vCPUs (Intel Xeon).", "r²SCAN single point (48 atoms, 60 k-points, spin-polarised, cell with vacuum): 8.0 min on one H100 GPU.", "Together these used 371 vCPU-hours and 28 min of an H100.", "These runs were for 7 cuts of its faces together."]}}